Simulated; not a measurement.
{"title": "On β-ZrF₄(100) with one added ZrF₄ unit, one Zr atom takes 3 Me₂amd in exchange for the surface's halide", "sort": "ligand exchange", "process": "A model of a step in thermal atomic layer etching. Materials and reagents are varied systematically, so this pair needn't be a known or workable etch.", "surface": "β-ZrF₄(100) with one added ZrF₄ unit. The reacting atom is the added Zr. As prepared it has 6 F as neighbours, of which 2 F are terminal. But the starting surface here is a rebuilt form that a search found, 0.06 eV below the prepared one in r²SCAN+rVV10, in which the Zr atom has 6 F as neighbours.", "notation": "Each energy is that of its equation's right side less the left, so it's negative where energy is released. What isn't in square brackets is a gas. Me₂amd is N,N'-dimethylacetamidinate.", "series": [{"series": "On fluorides and fluorinated surfaces, a metal atom takes 3 Me₂amd in exchange for the surface's halide", "what_changes": "the surface", "here": "β-ZrF₄(100) with one added ZrF₄ unit"}, {"series": "On surfaces of ZrF₄, a metal atom takes 3 Me₂amd in exchange for the surface's halide", "what_changes": "the face or the site", "here": "β-ZrF₄(100) with one added ZrF₄ unit"}, {"series": "On β-ZrF₄(100) with one added ZrF₄ unit, one Zr atom takes 3 of an anionic ligand in exchange for the surface's halide", "what_changes": "the ligand", "here": "Me₂amd"}, {"series": "On β-ZrF₄(100) with one added ZrF₄ unit, one Zr atom takes one Me₂amd after another", "what_changes": "their number", "here": 3}], "method": {"slab": "The slab was cut from the crystal, at r²SCAN+rVV10's lattice, as a stoichiometric and nonpolar one whose ending the learned potential PET-MAD chose. Both its sides were relaxed in r²SCAN+rVV10 before its lowest atoms were held. One formula unit was then put on top, in the lowest place that the potential found, as a model of a rough surface. A search with that potential then led to a lower form of its top, which DFT confirmed and relaxed. For this record DFT relaxed all but the 54 held atoms of the slab's 165 (Zr₃₃F₁₃₂), in a periodic cell of 12.59 by 12.59 Å at 75° (1.54 nm²) that is 35 Å high.", "dft": "Plane-wave PAW DFT in our DFT code, with a cutoff of 570 eV (around which the plane waves fade out), the Γ point alone, Gaussian smearing of 0.02 eV and a dipole correction. Each gas is one molecule in a box, at the same cutoff. Structures were converged on r²SCAN+rVV10's own forces, to 0.03 eV/Å unless a doubt says otherwise, by our optimiser, in which a learned potential only chooses the next point. Each energy is then a single point with a search for lower electronic states, magnetic ones included. The values in HSE06-D3(BJ), rev-vdW-DF2, RPBE and ωB97M-V are such single points on r²SCAN+rVV10's structures, and not those methods' own minima or saddles. RPBE has no dispersion term, so can put a state that dispersion binds, as it does a large adsorbed molecule, far too high.", "search": "Each changed surface was searched with the potential PET-MAD-S 1.6, learned from r²SCAN without spin, with D3(BJ) added, in 432 to 480 relaxations from random starts, short hot dynamics, ligands placed anew and hops of anions. Only forms in which every ligand is whole and bonded to the reacting atom, and no other metal atom has moved by over 1.6 Å, were counted. Those counts include a deeper search, from new starts and with more moves of anions, for the surface with 2 Me₂amd on its Zr atom and 2 F fewer, the surface with 3 Me₂amd on its Zr atom and 3 F fewer and the surface without its Zr atom and 4 F. For the surface with 2 Me₂amd on its Zr atom and 2 F fewer, DFT also relaxed a form that was found from another start, or on the matching slab of Hf. For the surface with 3 Me₂amd on its Zr atom and 3 F fewer, DFT also relaxed a form that was found from another start, or on the matching slab of Hf. The vacancy was also searched without the limit on moves, which gained 0.1 eV at most. More starts were then made from these states' forms and their relatives' (with other ligands, or more or fewer, on this slab or a like one), and most were first relaxed and ranked with a second learned potential. Such a start led DFT to the given form of [the starting surface], [the surface with 2 Me₂amd on its Zr atom and 2 F fewer] and [the surface with 3 Me₂amd on its Zr atom and 3 F fewer]. This record's counts and times leave out that ranking, and the starts that weren't kept. Molecules' shapes and spins were searched with the learned potential OrbMol-v2. DFT relaxed the lowest one or few of each, and its own lowest is given. A lower form may exist.", "crystal": "The bulk crystal is ZrF₄ in the space group C2/c, relaxed in r²SCAN+rVV10, with a 3×3×4 mesh of k-points."}, "known_errors": ["This sort missed our check against the temperatures at which chlorosilanes and TiCl₄ begin to etch fluoride powders, which tests only an order. Over 17 cases, the energy of an atom's whole removal from one flat face in r²SCAN+rVV10 put 28 of 38 like pairs (74%) in the measured order, where the mark was 75% and chance gives 50%. Those cases rest on seven slabs, and no other ligand or sort of surface was tested.", "A search with twice the effort and another seed led DFT to a form of one of the changed surfaces over 0.1 eV lower in 11 of 46 repeated cases (by up to 1.33 eV). Those repeats were made without any deeper search. On halides, slabs with 1.5 to 2.1 times the atoms changed 12 cases' energies by 0.076 eV on average (2.1% of their mean size), and by at most 0.22. VASP, on the same structures and where it found the same total moments, changed 26 cases' energies by 0.035 eV on average (1.3% of their mean size), and by at most 0.18. A finer k-mesh changed 24 cases' energies by 0.007 eV on average (0.2% of their mean size), and by at most 0.08.", "With two or more ligands on the atom, one search alone can miss a far lower form. ", "Molecules and crystals passed our check of the changes between like cases, against measured or tabulated enthalpies, which include the vibrations that these energies lack. r²SCAN+rVV10's mean errors, with their shares of the enthalpies' mean size, were 0.17 eV (5%) for 19 sublimations of halides, 0.10 eV (9%) for 13 gaseous dimers and adducts, 0.31 eV (33%) for 9 gas reactions that each exchange two to four F for Cl (half of it from InF₃ alone) and 0.33 eV (35%) for 4 reactions that form gaseous acetylacetonates. In the first two groups its values mostly lie above the enthalpies. On r²SCAN+rVV10's structures the four shares were 4, 8, 50 and 52% in HSE06-D3(BJ); 11, 10, 39 and 46% in rev-vdW-DF2; 43, 42, 41 and 53% in RPBE; 4, 5, 35 and 24% in ωB97M-V.", "Energies are electronic ones, extrapolated to no smearing, with no zero-point, thermal or entropy terms and no spin–orbit coupling. They hold for this slab and coverage, and the slab's size wasn't varied for this case.", "These are differences between minima. No barrier was calculated, nor any decomposition of the ligands, and each gas is the one written molecule, though some would condense or form larger ones."], "values": [{"quantity": "energy to take up the last ligand from its acid", "definition": "[the surface with 2 Me₂amd on its Zr atom and 2 F fewer] + H(Me₂amd) → [the surface with 3 Me₂amd on its Zr atom and 3 F fewer] + HF", "eV": {"r²SCAN+rVV10": 0.31, "HSE06-D3(BJ)": 0.26, "rev-vdW-DF2": 0.34, "RPBE": 1.22, "ωB97M-V": 0.2}, "agreement": "The 4 methods with dispersion agree on the sign, and span 0.14 eV, or 45% of r²SCAN+rVV10's value. RPBE, without dispersion, has the same sign as r²SCAN+rVV10."}, {"quantity": "energy for the atom to leave with its ligands", "definition": "[the surface with 3 Me₂amd on its Zr atom and 3 F fewer] → [the surface without its Zr atom and 4 F] + ZrF(Me₂amd)₃", "eV": {"r²SCAN+rVV10": 3.73, "HSE06-D3(BJ)": 3.52, "rev-vdW-DF2": 2.99, "RPBE": 0.14, "ωB97M-V": 3.84}, "agreement": "The 4 methods with dispersion agree on the sign, and span 0.85 eV, or 23% of r²SCAN+rVV10's value. RPBE, without dispersion, has the same sign as r²SCAN+rVV10."}, {"quantity": "energy for the atom to leave as its plain halide", "definition": "[the starting surface] → [the surface without its Zr atom and 4 F] + ZrF₄", "eV": {"r²SCAN+rVV10": 2.1, "HSE06-D3(BJ)": 1.54, "rev-vdW-DF2": 1.21, "RPBE": -0.87, "ωB97M-V": 2.12}, "agreement": "The 4 methods with dispersion agree on the sign, and span 0.91 eV, or 43% of r²SCAN+rVV10's value. RPBE, without dispersion, has the opposite sign to r²SCAN+rVV10."}, {"quantity": "energy of the whole removal from this site", "definition": "[the starting surface] + 3 H(Me₂amd) → [the surface without its Zr atom and 4 F] + ZrF(Me₂amd)₃ + 3 HF", "eV": {"r²SCAN+rVV10": 3.51, "HSE06-D3(BJ)": 2.84, "rev-vdW-DF2": 2.69, "RPBE": 1.73, "ωB97M-V": 3.41}, "agreement": "The 4 methods with dispersion agree on the sign, and span 0.82 eV, or 23% of r²SCAN+rVV10's value. RPBE, without dispersion, has the same sign as r²SCAN+rVV10."}, {"quantity": "energy of the whole removal from the bulk crystal", "definition": "[one Zr atom's share of the bulk crystal] + 3 H(Me₂amd) → ZrF(Me₂amd)₃ + 3 HF", "eV": {"r²SCAN+rVV10": 4.0, "HSE06-D3(BJ)": 3.59, "rev-vdW-DF2": 3.37, "RPBE": 2.98, "ωB97M-V": 3.92}, "agreement": "The 4 methods with dispersion agree on the sign, and span 0.63 eV, or 16% of r²SCAN+rVV10's value. RPBE, without dispersion, has the same sign as r²SCAN+rVV10."}], "notes": ["HSE06-D3(BJ), rev-vdW-DF2 and above all RPBE put the prepared surface below the rebuilt one, which shifts their values wherever only one side is rebuilt.", "With 2 Me₂amd, the Zr atom has moved 2.1 Å from its place in the rebuilt surface, and is already partly removed.", "With 3 Me₂amd, the Zr atom has moved 2.3 Å from its place in the rebuilt surface, and is already partly removed."], "states": {"about": "All of these are r²SCAN+rVV10's, unless a key names another method. An atom's number is its place in the cell, and a bonded neighbour is any atom within about 1.3 times the sum of the covalent radii. A slab's gap and edges are those of the whole thin slab at its k-points, surface states and underside included, so they aren't the material's own. Where a molecule has no bound empty level, its LUMO is a state of its box. The dipole is the whole cell's, and is positive where its positive end is on top. Numbers differ from state to state. Positions are those of the reacting atom, its ligands and their bonded neighbours, or of the atoms around a vacancy, with the vacuum along +z.", "each": [{"state": "the starting surface", "formula": "Zr₃₃F₁₃₂", "other_starts_relaxed_by_dft_lie_higher_by_eV": [0.06], "bonded_neighbours_Å": {"Zr161": "F164 1.88, F146 2.00, F165 2.04, F162 2.07, F141 2.07, F163 2.08"}, "bonds_that_tie_it_to_the_surface_Å": {"Zr161": [2.0, 2.04, 2.07, 2.07, 2.08]}, "bader_charges_e": {"Zr161": 2.88}, "gap_eV": {"r²SCAN+rVV10": 5.35, "HSE06-D3(BJ)": 6.89}, "band_edges_from_the_vacuum_eV": {"r²SCAN+rVV10": {"highest_filled": -10.2, "lowest_empty": -4.84}, "HSE06-D3(BJ)": {"highest_filled": -11.37, "lowest_empty": -4.48}}, "dipole_e_Å": 0.36, "positions_Å": "F141 9.02 8.54 17.37; F146 10.94 7.50 18.76; Zr161 9.47 8.69 19.39; F162 7.69 9.72 19.18; F163 10.50 10.39 18.79; F164 9.75 8.88 21.24; F165 8.31 7.00 19.41"}, {"state": "the surface with 2 Me₂amd on its Zr atom and 2 F fewer", "formula": "Zr₃₃C₈H₁₈N₄F₁₃₀", "other_starts_relaxed_by_dft_lie_higher_by_eV": [0.22, 0.29, 0.46, 0.6, 0.64], "bonded_neighbours_Å": {"Zr160": "F161 1.92, F141 2.15, F163 2.16, N168 2.14, N164 2.18, N179 2.38, N183 2.38, C166 2.60, C181 2.69"}, "bonds_that_tie_it_to_the_surface_Å": {"Zr160": [2.15, 2.16]}, "ligands'_bonds_to_metal_atoms_Å": ["Me₂amd: N164–Zr160 2.18, C166–Zr160 2.60, N168–Zr160 2.14", "Me₂amd: N179–Zr21 2.83, N179–Zr160 2.38, C181–Zr160 2.69, N183–Zr21 2.28, N183–Zr160 2.38"], "rise_from_its_starting_place_Å": 1.34, "bader_charges_e": {"Zr160": 2.65, "N164": -1.34, "N168": -1.35, "N179": -1.32, "N183": -1.33, "sum over the ligands": -0.86}, "gap_eV": {"r²SCAN+rVV10": 2.04, "HSE06-D3(BJ)": 2.98}, "dipole_e_Å": 1.42}, {"state": "the surface with 3 Me₂amd on its Zr atom and 3 F fewer", "formula": "Zr₃₃C₁₂H₂₇N₆F₁₂₉", "other_starts_relaxed_by_dft_lie_higher_by_eV": [0.3, 1.03, 1.2, 1.22], "bonded_neighbours_Å": {"Zr160": "N167 2.14, N197 2.23, N163 2.24, N193 2.26, N182 2.38, N178 2.47, F141 2.17, F162 2.19, C195 2.62, C165 2.63, C180 2.70"}, "bonds_that_tie_it_to_the_surface_Å": {"Zr160": [2.17, 2.19]}, "ligands'_bonds_to_metal_atoms_Å": ["Me₂amd: N163–Zr160 2.24, C165–Zr160 2.63, N167–Zr160 2.14", "Me₂amd: N178–Zr21 2.55, N178–Zr160 2.47, C180–Zr160 2.70, N182–Zr21 2.32, N182–Zr160 2.38", "Me₂amd: N193–Zr160 2.26, C195–Zr160 2.62, N197–Zr160 2.23"], "rise_from_its_starting_place_Å": 1.46, "bader_charges_e": {"Zr160": 2.58, "N163": -1.35, "N167": -1.33, "N178": -1.31, "N182": -1.34, "N193": -1.31, "N197": -1.3, "sum over the ligands": -1.45}, "gap_eV": {"r²SCAN+rVV10": 1.95, "HSE06-D3(BJ)": 2.9}, "band_edges_from_the_vacuum_eV": {"r²SCAN+rVV10": {"highest_filled": -4.63, "lowest_empty": -2.68}, "HSE06-D3(BJ)": {"highest_filled": -5.19, "lowest_empty": -2.29}}, "dipole_e_Å": 2.21, "positions_Å": "Zr21 6.12 9.61 18.00; F141 8.00 9.25 18.78; Zr160 7.70 8.66 20.85; F162 7.75 6.84 19.62; N163 9.35 10.11 21.27; C164 9.71 11.51 21.24; C165 10.24 9.14 21.36; C166 11.72 9.33 21.42; N167 9.65 7.93 21.38; C168 10.36 6.67 21.41; H169 9.37 11.99 20.32; H170 9.24 12.04 22.08; H171 10.78 11.66 21.30; H172 11.98 9.94 22.29; H173 12.07 9.87 20.53; H174 12.24 8.38 21.48; H175 9.65 5.86 21.21; H176 11.14 6.60 20.65; H177 10.81 6.48 22.40; N178 6.29 10.62 20.33; C179 6.30 11.97 20.89; C180 5.28 9.82 20.61; C181 4.11 10.15 21.47; N182 5.47 8.64 20.00; C183 4.51 7.56 20.15; H184 7.28 12.40 20.75; H185 5.58 12.60 20.37; H186 6.06 11.94 21.95; H187 3.91 11.21 21.46; H188 3.22 9.62 21.13; H189 4.34 9.83 22.49; H190 3.61 7.74 19.54; H191 4.95 6.62 19.83; H192 4.21 7.44 21.19; N193 6.79 7.10 22.21; C194 6.79 5.66 22.29; C195 7.06 7.86 23.26; C196 7.36 7.35 24.63; N197 7.13 9.16 22.94; C198 7.63 10.12 23.90; H199 6.68 5.24 21.30; H200 5.95 5.30 22.90; H201 7.71 5.25 22.72; H202 8.44 7.40 24.81; H203 7.04 6.32 24.75; H204 6.88 7.97 25.39; H205 6.98 10.19 24.78; H206 8.64 9.89 24.24; H207 7.66 11.10 23.43"}, {"state": "H(Me₂amd)", "formula": "C₄H₁₀N₂", "other_starts_relaxed_by_dft_lie_higher_by_eV": [0.05], "bonded_neighbours_Å": {"H1": "N2 1.00"}, "bader_charges_e": {"H1": 0.39, "N6": -1.24}}, {"state": "HF", "formula": "HF", "bonded_neighbours_Å": {"H1": "F2 0.92"}, "bader_charges_e": {"H1": 0.72, "F2": -0.72}}, {"state": "the surface without its Zr atom and 4 F", "formula": "Zr₃₂F₁₂₈", "other_starts_relaxed_by_dft_lie_higher_by_eV": [0.28], "bonded_neighbours_Å": {"F141": "Zr21 1.88", "F160": "Zr23 1.87", "Zr21": "F141 1.88, F142 1.91, F114 2.12, F111 2.14, F127 2.17, F110 2.21, F128 2.25", "Zr30": "F147 1.87, F128 2.02, F117 2.04, F134 2.04, F139 2.05, F109 2.12", "Zr26": "F148 1.87, F118 2.07, F122 2.08, F120 2.08, F125 2.10, F126 2.15, F121 2.20", "Zr22": "8 F at 2.07 to 2.14"}, "gap_eV": {"r²SCAN+rVV10": 5.56, "HSE06-D3(BJ)": 7.06}, "dipole_e_Å": 0.02, "positions_Å": "Zr21 5.99 9.62 17.95; Zr22 8.85 8.41 15.14; Zr26 12.36 7.21 17.04; Zr30 7.30 5.73 17.91; F141 6.92 10.15 19.50; F160 11.33 11.30 18.92"}, {"state": "ZrF(Me₂amd)₃", "formula": "ZrC₁₂H₂₇N₆F", "other_starts_relaxed_by_dft_lie_higher_by_eV": [0.01], "bonded_neighbours_Å": {"Zr1": "F2 1.95, N18 2.24, N33 2.24, N3 2.26, N22 2.28, N37 2.28, N7 2.29, C35 2.64, C20 2.66, C5 2.72"}, "bader_charges_e": {"Zr1": 2.61, "F2": -0.73, "N3": -1.32, "N7": -1.33, "N18": -1.31, "N22": -1.31, "N33": -1.3, "N37": -1.31}, "homo_lumo_gap_eV": {"r²SCAN+rVV10": 3.66, "HSE06-D3(BJ)": 4.47}, "positions_Å": "Zr1 9.88 10.45 10.22; F2 10.02 12.29 10.86; N3 8.28 10.04 11.77; C4 7.47 10.71 12.74; C5 8.13 8.76 11.45; C6 7.14 7.83 12.08; N7 8.97 8.37 10.49; C8 8.99 7.01 10.01; H9 7.80 11.75 12.80; H10 6.40 10.72 12.48; H11 7.56 10.28 13.74; H12 7.65 6.98 12.53; H13 6.47 7.43 11.31; H14 6.54 8.33 12.83; H15 8.05 6.72 9.53; H16 9.77 6.91 9.26; H17 9.19 6.28 10.81; N18 11.82 9.48 9.71; C19 12.41 8.80 8.58; C20 12.00 9.03 10.96; C21 12.83 7.83 11.29; N22 11.29 9.71 11.84; C23 11.15 9.27 13.21; H24 13.48 9.01 8.48; H25 12.29 7.71 8.63; H26 11.91 9.14 7.67; H27 12.24 6.92 11.13; H28 13.15 7.84 12.33; H29 13.71 7.77 10.64; H30 10.55 10.01 13.75; H31 10.64 8.30 13.29; H32 12.11 9.19 13.72; N33 10.03 11.11 8.08; C34 11.05 11.85 7.37; C35 8.77 11.54 8.09; C36 8.30 12.70 7.26; N37 8.02 10.89 8.96; C38 6.65 11.25 9.22; H39 12.03 11.47 7.67; H40 10.97 11.74 6.29; H41 11.04 12.92 7.60; H42 7.22 12.68 7.13; H43 8.56 13.63 7.77; H44 8.78 12.71 6.29; H45 6.04 11.21 8.31; H46 6.23 10.53 9.92; H47 6.54 12.25 9.66"}, {"state": "ZrF₄", "formula": "ZrF₄", "bonded_neighbours_Å": {"Zr1": "F5 1.90, F3 1.90, F2 1.90, F4 1.90"}, "bader_charges_e": {"Zr1": 2.75, "F5": -0.69}}]}, "run_times": ["r²SCAN+rVV10 relaxation in our DFT code, with the learned potential PET-MAD choosing the steps, 17 runs (160 to 207 atoms): 61 to 1,087 s each on 16 vCPUs (AMD EPYC, AMD EPYC 9755, Intel Xeon).", "r²SCAN+rVV10 single point in our DFT code, with a search for lower electronic states, 17 runs (160 to 207 atoms): 142 to 464 s each on 16 vCPUs (AMD EPYC, AMD EPYC 9755, Intel Xeon).", "search for low forms with the learned potential PET-MAD and D3(BJ), 9 runs (160 to 207 atoms): 2,609 to 10,414 s each on 16 vCPUs (AMD EPYC, Intel Xeon).", "search for low forms with the learned potential PET-MAD and D3(BJ) (165 atoms): 3,458 s on 32 vCPUs (AMD EPYC).", "rev-vdW-DF2 single point in our DFT code, with a search for lower electronic states, 5 runs (160 to 207 atoms): 96 to 376 s each on 16 vCPUs (AMD EPYC, AMD EPYC 9755).", "RPBE single point in our DFT code, with a search for lower electronic states, 5 runs (160 to 207 atoms): 77 to 221 s each on 16 vCPUs (AMD EPYC, AMD EPYC 9755).", "HSE06-D3(BJ) single point in our DFT code, with a search for lower electronic states, 3 runs (165 to 207 atoms): 23 to 36 s each on one H100.", "ωB97M-V single point in our DFT code, with a search for lower electronic states, 3 runs (165 to 207 atoms): 70 to 87 s each on one H100.", "search for a molecule's low forms with the learned potential OrbMol-v2, 4 runs (2 to 47 atoms): 13 to 480 s each on 8 vCPUs (AMD EPYC, Intel Xeon).", "r²SCAN+rVV10 relaxation of a molecule in our DFT code, with the learned potential OrbMol-v2 choosing the steps, 6 runs (2 to 47 atoms): 12 to 200 s each on 16 vCPUs (AMD EPYC, Intel Xeon).", "r²SCAN+rVV10 single point of a molecule in our DFT code, with a search for lower electronic states, 4 runs (2 to 16 atoms): 32 to 47 s each on 8 vCPUs (AMD EPYC).", "rev-vdW-DF2 single point of a molecule in our DFT code, with a search for lower electronic states, 3 runs (2 to 16 atoms): 18 to 47 s each on 8 vCPUs (AMD EPYC).", "RPBE single point of a molecule in our DFT code, with a search for lower electronic states, 3 runs (2 to 16 atoms): 9 to 29 s each on 8 vCPUs (AMD EPYC).", "HSE06-D3(BJ) single point of a molecule in our DFT code, with a search for lower electronic states, 2 runs (16 to 47 atoms): 27 to 160 s each on 16 vCPUs (AMD EPYC).", "ωB97M-V single point of a molecule in our DFT code, with a search for lower electronic states (16 atoms): 129 s on 16 vCPUs (AMD EPYC).", "HSE06-D3(BJ) single point of a molecule in our DFT code, with a search for lower electronic states (2 atoms): 19 s on 8 vCPUs (AMD EPYC).", "ωB97M-V single point of a molecule in our DFT code, with a search for lower electronic states (2 atoms): 66 s on 8 vCPUs (AMD EPYC).", "HSE06-D3(BJ) single point in our DFT code, with a search for lower electronic states, 2 runs (160 atoms): 21 to 22 s each on one H200.", "ωB97M-V single point in our DFT code, with a search for lower electronic states, 2 runs (160 atoms): 59 to 61 s each on one H200.", "r²SCAN+rVV10 single point of a molecule in our DFT code, with a search for lower electronic states, 2 runs (47 atoms): 82 to 178 s each on 16 vCPUs (AMD EPYC, Intel Xeon).", "rev-vdW-DF2 single point of a molecule in our DFT code, with a search for lower electronic states (47 atoms): 93 s on 16 vCPUs (Intel Xeon).", "RPBE single point of a molecule in our DFT code, with a search for lower electronic states (47 atoms): 31 s on 16 vCPUs (AMD EPYC).", "a run of our DFT code that needed more memory (47 atoms): 479 s on 16 vCPUs (Intel Xeon).", "ωB97M-V single point of a molecule in our DFT code, with a search for lower electronic states (47 atoms): 819 s on 32 vCPUs (Intel Xeon).", "HSE06-D3(BJ) single point of a molecule in our DFT code, with a search for lower electronic states (5 atoms): 12 s on one H200.", "ωB97M-V single point of a molecule in our DFT code, with a search for lower electronic states (5 atoms): 14 s on one H200.", "r²SCAN+rVV10 single point of the bulk crystal in our DFT code, with a search for lower electronic states (30 atoms): 18 s on 16 vCPUs (AMD EPYC).", "rev-vdW-DF2 single point of the bulk crystal in our DFT code, with a search for lower electronic states (30 atoms): 11 s on 16 vCPUs (AMD EPYC).", "RPBE single point of the bulk crystal in our DFT code, with a search for lower electronic states (30 atoms): 10 s on 16 vCPUs (AMD EPYC).", "HSE06-D3(BJ) single point of the bulk crystal in our DFT code, with a search for lower electronic states (30 atoms): 23 s on one H200.", "ωB97M-V single point of the bulk crystal in our DFT code, with a search for lower electronic states (30 atoms): 36 s on one H200."]}